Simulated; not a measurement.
{"formula": "Ba2InSn3", "space_group": "Cm", "property": "relaxed structure and formation energy", "method": {"name": "r²SCAN", "program": "dft", "known_error": "On alloys and other crystals with few anions or none in our tests, it missed measured formation enthalpies by 0.05 eV per atom and volumes by 1.5% on average. Its competing phases and elements may have used any of our builds. Put on one zero, their energies agreed within 0.13 meV per atom in nine of ten, but about one magnetic run in fifty ended in another state."}, "notes": ["A learned potential took the relaxation's first steps, and DFT finished it. No distortion of lower symmetry was looked for, except any that an order of spins or orbitals brings, so the crystal may be unstable against one.", "The values with spin–orbit coupling rest on a further run, with no atom moved. All the others leave it out.", "The hull is built from a list of measured and predicted phases of these elements, in the same method. Most of those were relaxed by a learned potential and then loosely by DFT, which in a few left the potential's cell as it was.", "The states at the Fermi level are averaged over about 0.1 eV.", "A label such as Ba1 counts that element's sites, in the structure's order.", "The formation energy is relative to bcc Ba, tetragonal In and grey Sn.", "Our list of phases has no other structure of this formula, so none was compared.", "r²SCAN puts grey tin, the reference for Sn, about 0.1 eV per atom too far below white tin, the metal (against the real difference in Mehl et al., arXiv:2010.07168). So a metal's formation energy can be about 0.1 eV too high for each Sn atom, as our fit to measured intermetallics also finds, with a wide scatter. That changes its energy above the hull only where elemental Sn is a competing phase."], "structure": {"cell": {"a": 13.691, "b": 4.765, "c": 8.256, "beta": 127.16}, "sites": [["Ba", "2a", 0, 0, 0], ["Ba", "2a", 0.4965, 0, 0.4974], ["In", "2a", 0.203, 0, 0.5353], ["Sn", "2a", 0.2948, 0, 0.9591], ["Sn", "2a", 0.7028, 0, 0.0379], ["Sn", "2a", 0.7894, 0, 0.4592]], "relaxed_in": "r²SCAN", "before_relaxation": {"source": "a calculated one from the Alexandria database", "space_group": "Cm", "cell": {"a": 13.664, "b": 4.823, "c": 8.339, "beta": 127.59}, "sites": [["Ba", "2a", 0, 0, 0], ["Ba", "2a", 0.4958, 0, 0.4972], ["In", "2a", 0.2013, 0, 0.5342], ["Sn", "2a", 0.2961, 0, 0.9609], ["Sn", "2a", 0.7019, 0, 0.0368], ["Sn", "2a", 0.7901, 0, 0.4601]]}}, "values": {"formation_energy_eV_per_atom": -0.674, "energy_above_hull_meV_per_atom": 25, "cohesive_energy_eV_per_atom": 3.38, "band_gap_eV": 0.0, "states_at_fermi_level_per_eV_per_atom": 0.43, "unenhanced_sommerfeld_coefficient_mJ_per_K2_per_mol_of_atoms": 1.01, "density_g_per_cm3": 5.77, "volume_Å3_per_atom": 35.76, "magnetic_order": "none", "formation_energy_with_spin_orbit_eV_per_atom": -0.677, "band_gap_with_spin_orbit_eV": 0.0, "states_at_fermi_level_with_spin_orbit_per_eV_per_atom": 0.43, "dimensions_of_bonding": 3, "is_polar": true, "nearest_neighbours_Å": {"In–Sn": 2.89, "Sn–Sn": 2.92, "Ba–In": 3.52, "Ba–Sn": 3.53}, "neighbours": {"Ba1": "1 In at 3.52 Å and 5 Sn (2 at 3.53, 2 at 3.54 and 1 at 3.56 Å) [4 more Sn at 4.20 to 4.26 Å]", "Ba2": "4 Sn (1 at 3.54, 1 at 3.56 and 2 at 3.57 Å) and 2 In at 3.56 Å [5 more Sn at 4.21 to 4.25 Å]", "In": "3 Sn (2 at 2.89 and 1 at 2.92 Å) and 3 Ba (1 at 3.52 and 2 at 3.56 Å)", "Sn1": "1 In at 2.92 Å, 2 Sn at 2.95 Å and 3 Ba at 3.54 Å [3 more Ba at 4.25 Å]", "Sn2": "3 Sn (1 at 2.92 and 2 at 2.95 Å) and 3 Ba (2 at 3.53 and 1 at 3.56 Å) [3 more Ba at 4.22 to 4.26 Å]", "Sn3": "2 In at 2.89 Å, 1 Sn at 2.92 Å and 3 Ba (1 at 3.56 and 2 at 3.57 Å) [3 more Ba at 4.20 to 4.21 Å]"}, "lowest_mixture_of_other_formulas": [{"formula": "BaSn2", "space_group": "P-3m1", "share_of_atoms": 0.5, "formation_energy_eV_per_atom": -0.696, "structure_is_from": "the Materials Project"}, {"formula": "BaInSn", "space_group": "P6_3/mmc", "share_of_atoms": 0.5, "formation_energy_eV_per_atom": -0.702, "structure_is_from": "OQMD"}], "energy_above_that_mixture_meV_per_atom": 25}, "notes_on_the_results": {"notes": ["The relaxed crystal is itself among the listed phases, one from Alexandria.", "No moments survive from a start with parallel spins."]}, "run_times": {"relaxation_and_ground_state": ["The learned potential PET-MAD, first guess at the structure, which DFT may not use (6 atoms): 15 s on 4 vCPUs (AMD EPYC).", "r²SCAN single point, 3 runs (6 atoms): from 14 s (180 k-points, light settings) to 32 s (180 k-points, spin-polarised, light settings) on 4 vCPUs (AMD EPYC), summing to 64 s.", "r²SCAN relaxation, 2 runs (6 atoms): 14 s (192 k-points, 6 steps) and 19 s (432 k-points, 5 steps) on 16 vCPUs (AMD EPYC).", "r²SCAN single point with band energies (6 atoms, 240 k-points, bands at 315 k-points): 18 s on 16 vCPUs (AMD EPYC).", "r²SCAN single point with density of states (6 atoms, 108 k-points, 864-point k-mesh for the density of states): 10 s on 16 vCPUs (AMD EPYC).", "r²SCAN+SOC single point with density of states (6 atoms, 108 k-points, 864-point k-mesh for the density of states): 29 s on 16 vCPUs (AMD EPYC).", "Together these used 29 vCPU-minutes."]}}